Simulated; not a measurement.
{"formula": "CaMgSe2", "space_group": "R-3m", "property": "effective masses", "method": {"name": "r²SCAN without spin–orbit coupling or phonons, as the bare bands' conductivity masses, averaged over each edge's carriers at 300 K", "program": "The DFT code and BoltzTraP2 26.3.1", "known_error": "In our tests against HSE06 with spin–orbit coupling, r²SCAN's mean masses were 8% off for the electrons of 12 semiconductors and 13% off for the holes of nine, which were mostly too light."}, "notes": ["A carrier's mass is the harmonic mean over directions.", "The distance to the next band is the least at one k-point, among the states within 0.1 eV of the edge.", "Coordinates of k are in the reciprocal axes of the conventional cell.", "The remaining notes are on the crystal's structure and ground state.", "The gap in r²SCAN is typically 20 to 30% too narrow, by our tests."], "structure": {"cell": {"a": 4.034, "c": 19.771}, "sites": [["Ca", "3a", 0, 0, 0], ["Mg", "3b", 0, 0, 0.5], ["Se", "6c", 0, 0, 0.2433]], "relaxed_in": "r²SCAN", "starting_structure": "a calculated one from the Alexandria database"}, "values": {"electron_mass_mₑ": 0.45, "electron_masses_by_direction_mₑ": {"in the ab plane": 0.46, "along c": 0.44}, "electron_density_of_states_mass_mₑ": 1.1, "effective_density_of_conduction_states_at_300_K_per_cm3": 2.9e+19, "conduction_bottom_at": "zone-boundary point k = (0, 0.5, 1)", "distance_to_the_next_conduction_band_eV": 0.86, "hole_mass_mₑ": 0.67, "hole_masses_by_direction_mₑ": {"in the ab plane": 1.2, "along c": 0.35}, "hole_density_of_states_mass_mₑ": 0.77, "effective_density_of_valence_states_at_300_K_per_cm3": 1.7e+19, "valence_top_at": "Γ", "distance_to_the_next_valence_band_eV": 0.03}, "ground_state": {"method": "r²SCAN", "program": "dft", "energy_above_hull_meV_per_atom": 27, "magnetic_order": "none"}, "run_times": {"this_property": ["r²SCAN single point with band energies, 6 runs (4 atoms, 108 k-points): from 6 s (bands at 58 k-points) to 11 s (bands at 320 k-points) on 4 vCPUs (AMD EPYC), summing to 51 s.", "BoltzTraP2, band interpolation and Boltzmann transport (4 atoms, 4 bands, 704 irreducible k-points): 34 s on 4 vCPUs (Intel Xeon).", "Together these used 5.7 vCPU-minutes."]}}